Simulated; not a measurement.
{"formula": "YAuSn", "space_group": "F-43m", "property": "surface energy and band edges", "of": {"face": "(1 0 0)", "terminations": ["Au, with YSn at 1.67 Å beneath it as cut", "YSn, with Au at 1.68 Å beneath it as cut"]}, "method": {"name": "r²SCAN on a slab", "program": "dft"}, "notes": ["The cut breaks 8.9 Au–Sn (2.90 Å), 8.9 Y–Au (2.90 Å) and 8.9 Y–Sn (3.35 Å) bonds per nm², for the two new faces together.", "The slab's two sides differ, so its energy and stress are their means, and any pair of numbers is in the order of the terminations.", "The slab is bare and stoichiometric. A learned potential (PET-OMat) chose its cut.", "The values leave out spin–orbit coupling.", "The remaining notes are on the crystal's structure and ground state.", "In an intermetallic compound, boride, carbide or silicide of a transition metal, the gap in r²SCAN can be too wide as well as too narrow.", "With spin–orbit coupling a gap in r²SCAN is usually too narrow, so it needn't be nearer the real one than the gap without."], "caution": "Some of these results are doubtful; see the notes after them.", "values": {"mean_surface_energy_J_per_m2": null, "ionisation_energy_eV": null, "electron_affinity_eV": null}, "structure": {"cell": {"a": 6.697}, "sites": [["Y", "4a", 0, 0, 0], ["Au", "4c", 0.25, 0.25, 0.25], ["Sn", "4b", 0.5, 0.5, 0.5]], "relaxed_in": "r²SCAN", "starting_structure": "a calculated one from the Alexandria database", "slab": {"atoms": 21, "thickness_A": 23.4, "surface_cell": {"a": 4.74, "b": 4.74, "gamma": 90.0}}}, "ground_state": {"method": "r²SCAN", "program": "dft", "energy_above_hull_meV_per_atom": 0, "magnetic_order": "none"}, "notes_on_the_results": {"notes": ["As cut, the slab seems to have an electric field inside, from a polar cut or from charge that passes between its sides, and it wasn't relaxed. Another termination of this face needn't have one. Such a field tilts a slab's levels, and makes its energy depend on its thickness. So its figures are unreliable, and none is given as a value.", "The remaining notes are on the crystal's structure and ground state.", "Spin–orbit coupling takes the ground state's density of states at the Fermi level from 0.00 to 0.03 per eV per atom."], "on_the_method": {"known_error": "None applies, since it gives no value."}}, "run_times": {"this_property": ["The learned potential PET-OMat, first guess at the structure, which DFT may not use (3 atoms): 7 s on 4 vCPUs (AMD EPYC).", "The learned potential PET-OMat, screening and relaxations of candidate slabs, 4 runs (at most 128 atoms): from 31 s (1 face) to 2.4 min (8 faces) on 16 vCPUs (AMD EPYC), summing to 4.3 min.", "r²SCAN single point, 13 runs: from 14 s (3 atoms, 324 k-points) to 2.2 min (3 atoms, 3,024 k-points) on 4 vCPUs (Intel Xeon), summing to 12 min.", "r²SCAN single point, 14 runs: from 23 s (18 atoms, 144 k-points, cell with vacuum) to 8.5 min (66 atoms, 42 k-points, cell with vacuum) on 16 vCPUs (Intel Xeon), summing to 37 min.", "r²SCAN relaxation in a fixed cell, 8 runs (cell with vacuum): from 19 s (42 atoms, 16 k-points, 2 steps) to 5.1 min (48 atoms, 20 k-points, 4 steps) on 16 vCPUs, summing to 15 min.", "r²SCAN single point with band energies (42 atoms, 25 k-points, bands at 16 k-points, cell with vacuum): 62 s on 16 vCPUs (Intel Xeon).", "r²SCAN single point with band energies (3 atoms, 6×6×6 k-mesh, bands at 1 k-point): 6 s on 4 vCPUs (Intel Xeon).", "HSE06 single point, 4 runs: from 9 s (3 atoms, 6×6×6 k-mesh) to 14 min (48 atoms, 9 k-points, cell with vacuum) on 16 vCPUs, summing to 18 min.", "Together these used 21 vCPU-hours.", "These runs were for 6 cuts of its faces together."]}}